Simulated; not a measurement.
{"formula": "SrIn2Sn2", "space_group": "I4/mmm", "property": "relaxed structure and formation energy", "method": {"name": "r²SCAN", "program": "dft", "known_error": "On alloys and other crystals with few anions or none in our tests, it missed measured formation enthalpies by 0.05 eV per atom and volumes by 1.5% on average. Its competing phases and elements may have used any of our builds. Put on one zero, their energies agreed within 0.13 meV per atom in nine of ten, but about one magnetic run in fifty ended in another state."}, "notes": ["A learned potential took the relaxation's first steps, and DFT finished it. No distortion of lower symmetry was looked for, except any that an order of spins or orbitals brings, so the crystal may be unstable against one.", "The values with spin–orbit coupling rest on a further run, with no atom moved. All the others leave it out.", "The hull is built from a list of measured and predicted phases of these elements, in the same method. Most of those were relaxed by a learned potential and then loosely by DFT, which in a few left the potential's cell as it was.", "The states at the Fermi level are averaged over about 0.1 eV.", "The formation energy is relative to fcc Sr (ferromagnetic in r²SCAN, unlike the real metal; the moments lower that metal by about 8 meV per Sr atom), tetragonal In and grey Sn.", "r²SCAN puts grey tin, the reference for Sn, about 0.1 eV per atom too far below white tin, the metal (against the real difference in Mehl et al., arXiv:2010.07168). So a metal's formation energy can be about 0.1 eV too high for each Sn atom, as our fit to measured intermetallics also finds, with a wide scatter. That changes its energy above the hull only where elemental Sn is a competing phase."], "caution": "Some of these results are doubtful; see the notes after them.", "values": {"formation_energy_eV_per_atom": -0.292, "energy_above_hull_meV_per_atom": 97, "cohesive_energy_eV_per_atom": 2.91, "band_gap_eV": 0.0, "states_at_fermi_level_per_eV_per_atom": 0.45, "unenhanced_sommerfeld_coefficient_mJ_per_K2_per_mol_of_atoms": 1.07, "density_g_per_cm3": 5.98, "volume_Å3_per_atom": 30.79, "magnetic_order": "none", "formation_energy_with_spin_orbit_eV_per_atom": -0.293, "band_gap_with_spin_orbit_eV": 0.0, "states_at_fermi_level_with_spin_orbit_per_eV_per_atom": 0.45, "dimensions_of_bonding": 3, "is_polar": false, "nearest_neighbours_Å": {"In–Sn": 3.05, "Sr–Sn": 3.66}, "neighbours": {"Sr": "8 Sn at 3.66 Å and 8 In at 4.20 Å", "In": "4 Sn at 3.05 Å, 4 In at 3.33 Å and 4 Sr at 4.20 Å", "Sn": "4 In at 3.05 Å, 1 Sn at 3.06 Å and 4 Sr at 3.66 Å"}, "lowest_mixture_of_other_formulas": [{"formula": "SrInSn", "space_group": "P6_3/mmc", "share_of_atoms": 0.4, "formation_energy_eV_per_atom": -0.633, "structure_is_by_analogy": true}, {"formula": "SrIn4", "space_group": "I4/mmm", "share_of_atoms": 0.333, "formation_energy_eV_per_atom": -0.407, "structure_is_from": "the Materials Project"}, {"formula": "Sn", "share_of_atoms": 0.267}], "energy_above_that_mixture_meV_per_atom": 97}, "structure": {"cell": {"a": 4.709, "c": 13.888}, "sites": [["Sr", "2a", 0, 0, 0], ["In", "4d", 0, 0.5, 0.25], ["Sn", "4e", 0, 0, 0.39]], "relaxed_in": "r²SCAN", "before_relaxation": {"source": "a calculated one from the Alexandria database", "space_group": "I4/mmm", "cell": {"a": 4.697, "c": 14.23}, "sites": [["Sr", "2a", 0, 0, 0], ["In", "4d", 0, 0.5, 0.25], ["Sn", "4e", 0, 0, 0.394]]}}, "notes_on_the_results": {"notes": ["Another structure of this formula, one from Alexandria in space group P-3m1, lies 89 meV per atom below the crystal. That structure has a formation energy of −0.381 eV per atom and 31.7 Å³ per atom, and is listed with 5 atoms in its primitive cell. On its own mesh of k-points, that structure's gap is zero in r²SCAN.", "No moments survive from a start with parallel spins."]}, "run_times": {"relaxation_and_ground_state": ["The learned potential PET-MAD, first guess at the structure, which DFT may not use (5 atoms): 10 s on 4 vCPUs (Intel Xeon).", "r²SCAN single point, 4 runs (5 atoms): from 8 s (243 k-points, light settings) to 16 s (576 k-points) on 4 vCPUs (Intel Xeon), summing to 50 s.", "r²SCAN relaxation, 2 runs (5 atoms): 10 s (243 k-points, 5 steps) and 20 s (576 k-points, 4 steps) on 4 vCPUs.", "r²SCAN single point with band energies (5 atoms, 288 k-points, bands at 153 k-points): 27 s on 4 vCPUs (Intel Xeon).", "r²SCAN single point with density of states (5 atoms, 147 k-points, 1,176-point k-mesh for the density of states): 14 s on 4 vCPUs (Intel Xeon).", "r²SCAN+SOC single point with density of states (5 atoms, 147 k-points, 1,176-point k-mesh for the density of states): 11 s on 16 vCPUs (Intel Xeon).", "Together these used 12 vCPU-minutes."]}}